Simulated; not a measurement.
{"formula": "K2LiFeH6", "space_group": "P-3m1", "property": "magnetic ordering temperature, exchange couplings and magnons", "method": {"name": "r²SCAN fit to collinear orders' energies, with a classical Monte Carlo", "program": "The DFT code and UppASD 6.0.2", "known_error": "On insulators in our tests, it came within a quarter of the measured ordering temperature for 8 of 17, and was mostly too high."}, "notes": ["These values belong to the calculated collinear order, which may well not be the real one, and another order would have others.", "The couplings are from the energies of collinear orders, with the relaxed crystal held. 12 runs were made, in cells of up to 40 atoms. The k-meshes have 16 to 48 points. The order's distortion, which is averaged out of the structure, is left out of these runs too. It lowers the calculated order, so the model can understate that order's stability and its ordering temperature.", "The Curie–Weiss temperature is much rougher than an ordering temperature, and can have the wrong sign where couplings compete.", "With the same couplings, quantum spins S would have mean-field and Curie–Weiss temperatures (S + 1)/S times as large as these classical ones.", "For Cr, Mn, Fe and Ni, r²SCAN's couplings are about 1.2 to 2.2 times too strong (judging by Alaei et al., arXiv:2504.15764). Classical spins order too low, which partly hides that in the temperature.", "The remaining notes are on the crystal's structure and ground state.", "r²SCAN can choose the wrong magnetic order, or give one to a crystal that really has none."], "caution": "Some of these results are doubtful; see the notes after them.", "values": {"neel_temperature_K": null}, "structure": {"cell": {"a": 5.619, "c": 4.785}, "sites": [["K", "2d", "1/3", "2/3", 0.276], ["Li", "1a", 0, 0, 0], ["Fe", "1b", 0, 0, 0.5], ["H", "6i", 0.1326, 0.8674, 0.7009]], "relaxed_in": "r²SCAN", "starting_structure": "a calculated one, made by putting other elements into a structure from the Materials Project or the Crystallography Open Database and relaxing it with the learned potential PET-OMat"}, "ground_state": {"method": "r²SCAN", "program": "dft", "energy_above_hull_meV_per_atom": 0, "magnetic_order": "antiferromagnetic"}, "notes_on_the_results": {"notes": ["Those differ slightly, which adds to the error of any difference between the runs, and can by itself fail a check.", "The fit is too poor for any of the figures below to be given as a value. Such a misfit comes from couplings of more than two spins, from orbitals that are filled differently in different orders, or from longer couplings than could be fitted.", "They are fitted to E = −Σ J e·e over pairs of unit vectors, so a positive J favours parallel spins. There are 3 couplings, out to 7.4 Å, which take in those of longer bonds. Of the couplings, 1 is too small to tell from none, and taken as none. The fit misses the energies by 2.5 meV per spin, where those energies span 20 meV per spin. The spins are Fe 1.0 μB, by the orders' net moments.", "The chief couplings in meV, each with the first atom's number of such neighbours and how their spins lie: Fe–Fe −2.90 (6 at 5.62 Å, 67% opposed), +0.94 (12 at 7.38 Å, 33% opposed).", "All of one atom's couplings add up to: Fe +9.56 meV. In such a sum each counts as positive where it favours this order. In the model, parallel spins lie 7.8 meV per spin above this order, with the structure held.", "Cooled in UppASD, the model ends in a spiral or canted state, 2.4 meV per spin below this order. That gain is 33.3% of the cooled state's energy. In that state the Fe–Fe pairs at 5.62 Å that are parallel in this order have a mean cosine of −0.50, and the Fe–Fe pairs at 5.62 Å that are opposed in this order have a mean cosine of −0.50. The gain is under twice what the fit misses its own energies by, so it doesn't show which state is really lower.", "In a classical Monte Carlo (UppASD) the cooled state orders at 36 K, against 55 K in mean field. That state isn't the collinear order that was calculated. The Curie–Weiss temperature is −24 K for these classical spins.", "The remaining notes are on the crystal's structure and ground state.", "In its magnetic order, a distortion strains the crystal by up to 0.5% and shifts atoms by up to 0.03 Å, which is averaged out in the structure that is given.", "Without a U, the gap in r²SCAN of a compound with moments on an open d shell can be several times too narrow."]}, "run_times": {"this_property": ["r²SCAN single point, 4 runs (20 atoms, spin-polarised): from 13 s to 26 s (both of those: 32 k-points) on 4 vCPUs (Intel Xeon), summing to 73 s.", "r²SCAN single point, 6 runs (40 atoms, spin-polarised): from 5 s to 28 s (both of those: 16 k-points) on 16 vCPUs, summing to 66 s.", "r²SCAN single point, 2 runs (20 atoms, 48 k-points, spin-polarised): 13 to 24 s each on 4 vCPUs (Intel Xeon).", "UppASD, classical Heisenberg Monte Carlo temperature scan with the model's ground state (2 spins and 18 couplings per cell, supercells of some thousands of spins): 44 s on 16 vCPUs (AMD EPYC).", "Together these used 37 vCPU-minutes."]}}